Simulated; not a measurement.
{"formula": "KAg2NpBr8", "space_group": "P-1", "property": "band gap", "method": {"name": "HSE06, without phonons or spin–orbit coupling", "program": "dft", "known_error": "We have no test on such magnets, and in our tests on four magnetic dioxides of actinides HSE06 missed the measured gap by 0.3 eV on average."}, "notes": ["Whether the gap is direct is judged in the zone of the magnetic cell, which is twice as large as the crystal's primitive cell and folds its bands.", "Spin–orbit coupling, which is left out, splits a partly filled f shell, and may change this gap markedly.", "The remaining notes are on the crystal's structure and ground state.", "A partly filled 5f shell has several states in r²SCAN, and a calculation can end in one that is up to 0.1 eV per atom above the lowest, with another gap and another ranking of the magnetic orders.", "The ground state's moments on neptunium are the spins alone, without the orbital moments that spin–orbit coupling brings. The real moments on neptunium, and their order, may be quite different, or they may vanish.", "r²SCAN puts the filled 5f levels of neptunium too high and the empty ones too low, so the real gap may be much wider than r²SCAN's, as it was by 1.5 to 2 eV in our tests of three dioxides.", "r²SCAN+rVV10 can choose the wrong magnetic order, or give one to a crystal that really has none."], "caution": "The crystal's structure or ground state is in some doubt; see the notes after the results.", "values": {"band_gap_eV": 0.49, "gap_type": "indirect", "least_direct_gap_eV": 0.52, "band_gap_with_spin_orbit_eV": null}, "structure": {"cell": {"a": 6.631, "b": 6.732, "c": 10.181, "alpha": 120.84, "beta": 90.82, "gamma": 99.42}, "sites": [["K", "1a", 0, 0, 0], ["Ag", "2i", 0.4391, 0.2736, 0.7954], ["Np", "1b", 0, 0, 0.5], ["Br", "2i", 0.0884, 0.6466, 0.2195], ["Br", "2i", 0.1605, 0.8205, 0.6601], ["Br", "2i", 0.3807, 0.2702, 0.5366], ["Br", "2i", 0.5093, 0.254, 0.0391]], "relaxed_in": "r²SCAN+rVV10", "starting_structure": "a calculated one from the Alexandria database"}, "ground_state": {"method": "r²SCAN+rVV10", "program": "dft", "energy_above_hull_meV_per_atom": 42, "band_gap_eV": 0.1, "band_gap_with_spin_orbit_eV": 0.11, "magnetic_order": "antiferromagnetic"}, "notes_on_the_results": {"notes": ["HSE06 with spin–orbit coupling isn't set up here for magnets. The change that the coupling makes in r²SCAN+rVV10 would leave a gap of 0.50 eV, but what it does to this partly filled shell there needn't hold in HSE06.", "The remaining notes are on the crystal's structure and ground state.", "The crystal's relaxation moved far from the starting structure."]}, "run_times": {"this_property": ["HSE06 single point with band energies, 3 runs (24 atoms, 12 k-points, spin-polarised): from 20 min (bands at 5 k-points) to 28 min (bands at 7 k-points) on 32 vCPUs (Intel Xeon), summing to 70 min.", "PBEsol+U single point, 2 runs (24 atoms, 4 k-points, spin-polarised): 57 s to 6.3 min each on 4 vCPUs (Intel Xeon).", "PBEsol+U search for the lowest filling of the orbitals (24 atoms, 4 k-points, spin-polarised, light settings): 4.2 min on 4 vCPUs (Intel Xeon).", "Together these used 38 vCPU-hours."]}}